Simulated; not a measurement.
{"material": "amorphous Nb₀.₉Si₀.₁O₂.₄₅ on monolayer MoSe₂", "family": "amorphous insulators on monolayer channels", "design": {"channel": "MoSe2", "host": "Nb", "guest": "Si", "share": 0.1, "nitrogen": 0}, "what": "one cell of amorphous Nb₀.₉Si₀.₁O₂.₄₅", "formula": "Nb26O71Si3", "method": "Quenched from the melt with the learned potential PET-MAD, which also gave the vibrations, and relaxed with its cell in r²SCAN (our DFT code). The gap with vibrations is from one snapshot, so its difference from the gap at rest is noisy. A gap is at Γ. It passes over one filled level for every 20 anions, and up to as many empty ones that are spread over fewer than ten atoms. The number of empty levels that are passed over is 1 in r²SCAN, 0 in HSE06, and in dielectric-dependent PBE0 0 at rest and 1 in the snapshot. So those four gaps may not all end on the same level. With no empty level passed over in each, and the same filled ones, the gaps would be 3.55, 4.59, 5.44 and 5.04 eV. Our DFT code is version 0.2.0, and VASP is version 6.6.1, in our patched build r10. PET-MAD gives forces in two ways, as the gradient of its energy and by a quicker direct prediction, which needn't agree with it. This cell was quenched with the gradient, and the glasses in the method's own check against measurements with the direct forces. The optical permittivity is from r²SCAN in VASP.", "check_against_measurements": {"summary": "This method failed its check, against 20 barriers for holes by photoemission on MoS₂ and WS₂ of one or more layers. A change of insulator was 1.31 eV off (root mean square), where 0.5 was allowed and predicting no change gives 1.28. The values were 1.0 eV off, and the worst, one each of TiO₂ and ZnO, 2.5 eV. Three changes of channel on silica were 0.95 eV off, against 0.57. Six conduction edges by internal photoemission were from 0.4 eV too low to 1.4 eV too high. These figures are from before hydrogen was tethered to the anions in the melt. The channel's gap, which the barrier for electrons subtracts, is unchecked, as are the density, the permittivity and the bonds.", "properties": {}}, "caveats": ["By our own rule, a cell is partly crystallised if its cations' strongest Bragg peak is over half a perfect crystal's. Glassy ones have 0.15 to 0.4 of it, and some lie between.", "The hybrid's gaps of these glasses can miss those of real films by about 2 eV either way. Silica's is 9.9 eV against a measured 8.9 (Afanas'ev and Stesmans, 2000)."], "quench_ps": 13.8, "partly_crystallised": false, "density_g_cm3": 3.58, "optical_permittivity_zz": 3.855, "gap_ev": {"r2scan": 3.668, "hse06": 4.592, "dielectric_dependent_pbe0": 5.444, "dielectric_dependent_pbe0_with_vibrations": 5.231}, "cations": {"Nb": {"anions_around": 5.231, "median_bond_angstrom": 1.945}, "Si": {"anions_around": 4.0, "median_bond_angstrom": 1.631}}, "largest_force_left_ev_angstrom": 0.037, "structure_from_learned_potential": {"lattice_angstrom": [[11.889, 0.0, 0.0], [0.0, 11.889, 0.0], [0.0, 0.0, 11.889]], "sites_fractional": [["O", 0.3494, 0.0009, 0.2897], ["Si", 0.4202, 0.7999, 0.7739], ["O", 0.8041, 0.6344, 0.0069], ["O", 0.9101, 0.7638, 0.8805], ["Nb", 0.69, 0.6245, 0.1092], ["O", 0.2867, 0.7088, 0.0128], ["O", 0.0967, 0.1203, 0.3823], ["Nb", 0.7208, 0.496, 0.3377], ["O", 0.6044, 0.7496, 0.075], ["O", 0.1047, 0.3023, 0.9909], ["Nb", 0.2165, 0.1312, 0.2421], ["O", 0.318, 0.1411, 0.117], ["O", 0.0841, 0.9059, 0.9217], ["O", 0.4612, 0.8729, 0.6641], ["O", 0.9683, 0.9361, 0.3445], ["Nb", 0.5932, 0.8966, 0.9918], ["Nb", 0.9543, 0.0859, 0.4138], ["Nb", 0.2207, 0.2383, 0.7538], ["O", 0.7832, 0.6077, 0.2416], ["Nb", 0.9857, 0.2124, 0.9248], ["O", 0.1765, 0.8406, 0.1225], ["O", 0.4107, 0.671, 0.7358], ["O", 0.2957, 0.8388, 0.8109], ["Nb", 0.8001, 0.2355, 0.1818], ["O", 0.0697, 0.7226, 0.2439], ["O", 0.9303, 0.8757, 0.0982], ["O", 0.739, 0.9138, 0.9611], ["O", 0.5304, 0.0432, 0.9505], ["O", 0.6342, 0.4922, 0.0544], ["O", 0.9576, 0.0399, 0.5715], ["O", 0.4295, 0.461, 0.1285], ["O", 0.8881, 0.961, 0.7768], ["Nb", 0.5041, 0.4131, 0.9946], ["O", 0.9319, 0.0763, 0.9719], ["O", 0.7729, 0.07, 0.4797], ["O", 0.5852, 0.7075, 0.557], ["O", 0.3156, 0.6502, 0.2347], ["O", 0.7177, 0.3985, 0.6803], ["O", 0.5629, 0.2578, 0.7136], ["O", 0.1482, 0.2639, 0.2037], ["Nb", 0.2312, 0.8494, 0.9591], ["Nb", 0.9234, 0.9097, 0.928], ["Nb", 0.5726, 0.3495, 0.5925], ["O", 0.1563, 0.5079, 0.1428], ["O", 0.2103, 0.577, 0.7933], ["O", 0.6214, 0.4951, 0.4724], ["O", 0.4944, 0.5051, 0.6321], ["O", 0.3489, 0.4171, 0.3463], ["Nb", 0.0588, 0.385, 0.1241], ["Nb", 0.3914, 0.1154, 0.976], ["O", 0.9187, 0.2735, 0.0834], ["O", 0.3107, 0.3594, 0.7895], ["O", 0.8706, 0.2879, 0.8467], ["O", 0.0877, 0.1594, 0.8163], ["O", 0.725, 0.3613, 0.2612], ["O", 0.4304, 0.3206, 0.5352], ["O", 0.2399, 0.2215, 0.6026], ["Nb", 0.1863, 0.6707, 0.1394], ["Nb", 0.2864, 0.3141, 0.4631], ["O", 0.5438, 0.9416, 0.1477], ["O", 0.9651, 0.4815, 0.0302], ["O", 0.9336, 0.26, 0.4703], ["Nb", 0.0989, 0.4973, 0.6886], ["O", 0.3291, 0.9593, 0.9998], ["O", 0.5932, 0.1001, 0.3336], ["O", 0.2555, 0.4801, 0.6135], ["O", 0.9772, 0.3973, 0.2686], ["Nb", 0.9538, 0.6112, 0.9376], ["O", 0.0923, 0.3527, 0.7298], ["O", 0.4458, 0.4978, 0.8821], ["O", 0.3041, 0.195, 0.3712], ["O", 0.6394, 0.3394, 0.9103], ["O", 0.8434, 0.4883, 0.4313], ["O", 0.4459, 0.2662, 0.9872], ["Si", 0.5295, 0.5877, 0.5257], ["O", 0.0229, 0.5064, 0.5536], ["O", 0.7533, 0.1404, 0.7154], ["Nb", 0.8206, 0.0183, 0.6482], ["O", 0.4363, 0.6041, 0.43], ["Nb", 0.4174, 0.538, 0.2778], ["O", 0.0768, 0.6727, 0.0047], ["O", 0.1134, 0.0237, 0.1906], ["O", 0.7005, 0.166, 0.1038], ["O", 0.72, 0.8918, 0.6189], ["O", 0.5789, 0.565, 0.2596], ["Nb", 0.0355, 0.879, 0.2098], ["Nb", 0.9829, 0.3964, 0.4292], ["Si", 0.6465, 0.1172, 0.4599], ["Nb", 0.3462, 0.5223, 0.7436], ["O", 0.5147, 0.8228, 0.8715], ["Nb", 0.5754, 0.8717, 0.5573], ["O", 0.6454, 0.2506, 0.4887], ["O", 0.9845, 0.5556, 0.7929], ["O", 0.3136, 0.1335, 0.8412], ["O", 0.5666, 0.0359, 0.5372], ["O", 0.8665, 0.137, 0.2843], ["Nb", 0.718, 0.2905, 0.7888], ["O", 0.1417, 0.3698, 0.4338], ["Nb", 0.4981, 0.9771, 0.2905], ["O", 0.5382, 0.8647, 0.3963]]}, "structure_after_r2scan": {"lattice_angstrom": [[11.864, 0.058, 0.115], [0.058, 12.034, -0.012], [0.115, -0.012, 11.812]], "sites_fractional": [["O", 0.3501, 0.0019, 0.3001], ["Si", 0.4217, 0.7973, 0.7746], ["O", 0.8029, 0.6364, 0.0099], ["O", 0.9127, 0.7664, 0.8843], ["Nb", 0.6828, 0.6265, 0.1113], ["O", 0.2847, 0.71, 0.01], ["O", 0.0997, 0.1207, 0.384], ["Nb", 0.7221, 0.4946, 0.3343], ["O", 0.6014, 0.7537, 0.0794], ["O", 0.108, 0.3002, 0.9853], ["Nb", 0.2182, 0.1303, 0.2443], ["O", 0.3266, 0.1364, 0.121], ["O", 0.0831, 0.9067, 0.9209], ["O", 0.4637, 0.868, 0.663], ["O", 0.9699, 0.9405, 0.348], ["Nb", 0.5907, 0.8971, 0.9926], ["Nb", 0.9551, 0.0893, 0.4164], ["Nb", 0.2209, 0.2412, 0.755], ["O", 0.7832, 0.6056, 0.2396], ["Nb", 0.9853, 0.2115, 0.9229], ["O", 0.1765, 0.8398, 0.1216], ["O", 0.4122, 0.6694, 0.7389], ["O", 0.2958, 0.8376, 0.8092], ["Nb", 0.8026, 0.2348, 0.1818], ["O", 0.0705, 0.7261, 0.246], ["O", 0.9306, 0.8812, 0.1025], ["O", 0.7382, 0.9136, 0.9645], ["O", 0.5325, 0.043, 0.9472], ["O", 0.6288, 0.5023, 0.0435], ["O", 0.9573, 0.0412, 0.5744], ["O", 0.431, 0.4578, 0.132], ["O", 0.8825, 0.9607, 0.78], ["Nb", 0.5022, 0.4128, 0.9941], ["O", 0.9355, 0.0773, 0.9714], ["O", 0.7732, 0.0691, 0.4806], ["O", 0.5886, 0.7044, 0.5537], ["O", 0.3123, 0.6461, 0.2335], ["O", 0.7179, 0.3939, 0.6776], ["O", 0.5591, 0.2608, 0.7163], ["O", 0.1507, 0.2597, 0.1984], ["Nb", 0.2296, 0.8541, 0.9579], ["Nb", 0.9201, 0.9094, 0.9311], ["Nb", 0.5722, 0.349, 0.5932], ["O", 0.1557, 0.5071, 0.1381], ["O", 0.2074, 0.5772, 0.7962], ["O", 0.6204, 0.4929, 0.4692], ["O", 0.4948, 0.5059, 0.6327], ["O", 0.348, 0.4207, 0.3488], ["Nb", 0.0629, 0.3835, 0.1202], ["Nb", 0.3944, 0.1174, 0.9754], ["O", 0.9212, 0.2749, 0.0818], ["O", 0.3096, 0.3622, 0.7875], ["O", 0.8685, 0.2824, 0.8441], ["O", 0.0877, 0.1599, 0.8108], ["O", 0.7229, 0.3621, 0.2548], ["O", 0.4302, 0.3251, 0.5351], ["O", 0.2414, 0.2246, 0.6028], ["Nb", 0.1846, 0.6708, 0.1353], ["Nb", 0.2876, 0.3152, 0.4627], ["O", 0.5391, 0.9462, 0.1467], ["O", 0.9678, 0.4787, 0.0256], ["O", 0.9333, 0.2589, 0.4733], ["Nb", 0.0974, 0.4987, 0.6878], ["O", 0.3266, 0.9631, 0.9945], ["O", 0.5957, 0.0995, 0.3332], ["O", 0.2534, 0.4835, 0.6133], ["O", 0.9801, 0.3923, 0.2673], ["Nb", 0.9507, 0.6101, 0.9402], ["O", 0.0924, 0.3575, 0.7354], ["O", 0.4396, 0.4965, 0.8846], ["O", 0.3084, 0.1992, 0.3683], ["O", 0.6409, 0.3399, 0.9126], ["O", 0.8421, 0.4835, 0.4285], ["O", 0.4475, 0.266, 0.9875], ["Si", 0.5305, 0.5867, 0.5252], ["O", 0.019, 0.5013, 0.554], ["O", 0.7475, 0.1376, 0.7149], ["Nb", 0.819, 0.0166, 0.6492], ["O", 0.4366, 0.6049, 0.4308], ["Nb", 0.416, 0.5392, 0.2789], ["O", 0.0724, 0.6704, 0.0091], ["O", 0.1195, 0.021, 0.1941], ["O", 0.7076, 0.1631, 0.1033], ["O", 0.7223, 0.8896, 0.6157], ["O", 0.5793, 0.5661, 0.2557], ["Nb", 0.0363, 0.8805, 0.2128], ["Nb", 0.9826, 0.3932, 0.4296], ["Si", 0.6456, 0.1143, 0.4611], ["Nb", 0.3439, 0.5234, 0.7453], ["O", 0.5144, 0.8224, 0.8722], ["Nb", 0.5791, 0.8678, 0.5548], ["O", 0.643, 0.2466, 0.4897], ["O", 0.9819, 0.5605, 0.7919], ["O", 0.3144, 0.1398, 0.8429], ["O", 0.5661, 0.0317, 0.537], ["O", 0.8693, 0.1396, 0.2867], ["Nb", 0.7166, 0.2877, 0.7879], ["O", 0.1413, 0.3663, 0.4333], ["Nb", 0.499, 0.9789, 0.2938], ["O", 0.5433, 0.8638, 0.3937]]}, "run_times": ["r²SCAN and HSE06 on the channel in our DFT code, 2 runs (3 to 12 atoms): 10 to 58 s each on 16 vCPUs (AMD EPYC).", "melt and quench of the film with PET-MAD, 16 runs (126 atoms): 2,004 to 3,536 s each on 4 vCPUs (AMD EPYC).", "relaxation of the sheet on the film with PET-MAD and D3, 16 runs (162 atoms): 391 to 1,200 s each on 4 vCPUs (AMD EPYC).", "r²SCAN+rVV10 relaxation of the stack in our DFT code, 16 runs (162 atoms): 89 to 270 s each on 16 vCPUs (AMD EPYC, Intel Xeon).", "melt, quench and vibrations of the glass with PET-MAD, on its energy's gradient, 6 runs (100 atoms): 3,051 to 4,441 s each on 4 vCPUs (AMD EPYC).", "r²SCAN relaxation of the glass in our DFT code, 6 runs (100 atoms): 142 to 610 s each on 16 vCPUs (AMD EPYC, Intel Xeon).", "levels of the glass in our DFT code, once with HSE06 and twice with dielectric-dependent PBE0, 6 runs (100 atoms): 265 to 625 s each on 16 vCPUs (AMD EPYC, Intel Xeon)."]}